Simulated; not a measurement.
{"property": "adsorption energy", "adsorbate": "HNMe2", "adsorbate_name": "dimethylamine", "adsorbate_formula": "C2H7N", "surface": "bare α-Al₂O₃(0001)", "series": ["Adsorption of ammonia and the methylamines on bare α-Al₂O₃(0001), changing the number of methyl groups", "Adsorption of the secondary amines on bare α-Al₂O₃(0001), changing the alkyl groups", "Adsorption of HNMe2 on bare oxides, changing the oxide", "Adsorption of HNMe2 on bare Al₂O₃, changing its form and face", "Adsorption of HNMe2 on α-Al₂O₃(0001), changing how the surface is ended"], "definition": "The energy of the slab with one adsorbate, less those of the relaxed clean slab and the free adsorbate, so that a negative one means binding. It has no zero-point, thermal or spin–orbit term.", "method": "Plane-wave PAW DFT, with a dipole correction and Gaussian smearing of 0.01 eV, extrapolated to none. r²SCAN+rVV10 relaxed the slabs at a cutoff of 570 eV with the Γ point. rev-vdW-DF2, RPBE-D3, HSE06-D3 and ωB97M-V are self-consistent single points on those structures, at 510 eV (570 for ωB97M-V). D3 is the dftd3 library's, with zero damping for RPBE and Becke–Johnson damping for HSE06. The free adsorbate is in a box, at Γ, relaxed from a conformer that the learned potential OrbMol chose. The DFT code's cutoffs are the middle of a smooth edge, and its single points have its search for lower electronic states. The slab's runs have no spin, and that with the adsorbate was tested for a magnetic state.", "slab": "The slab was cut from the bulk crystal, with 4 Al–O₃–Al layers, of which the lowest is held. Its back is bare and relaxed. Its cell has 56 Al and 84 O, and one adsorbate on one side, which is 0.73 per nm².", "search": "The learned potential PET-MAD with D3 proposed poses from 80 starts and 48 further moves. DFT took a few steps in 6 trials, and went on to relax 3. The search was for the whole molecule, and didn't look for its reactions, whose products may lie much lower. Starts were put in contact, so a barrier may lie between the gas and a structure here.", "known_errors": "Against 25 measured energies of small molecules on bare MgO, TiO₂ and ZnO, r²SCAN+rVV10 passed our check. It missed them by 0.12 eV on average (20% of their mean), always binding too strongly, and changes between like cases by 0.08 eV (23%). The other methods' errors in the energies were 9% in rev-vdW-DF2, 17% in RPBE-D3, 24% in HSE06-D3 and 19% in ωB97M-V. In 76 adsorptions of molecules on silicon and, less often, its oxide and nitride, mostly weak ones, the mean differences from our values corrected to CCSD(T) were 8% (0.05 eV) for r²SCAN+rVV10, 10% for rev-vdW-DF2, 12% for ωB97M-V, 15% for RPBE-D3 and 17% for HSE06-D3. In 70 random cases, two searches that were at least as thorough as this one differed by over 0.05 eV in five (by up to 1.2 eV, or about 50%), and in a sixth only one of them found a minimum with the molecule whole. So a lower structure is missed in a few per cent or more. In 25 cases, 1.3 to 2 times the area moved the energy by 0.02 eV on average (1%), and 0.19 at most. In 27 cases on nine crystalline faces, a slab half as thick again moved it by 0.01 eV on average (1%) and 0.08 at most, but on rutile TiO₂(110) the thickness moved it by up to 0.3 eV (12%).", "adsorption_energy_eV": {"r²SCAN+rVV10": -2.2, "rev-vdW-DF2": -2.02, "RPBE-D3": -1.97, "HSE06-D3": -2.25, "ωB97M-V": -2.2}, "agreement": "The 5 functionals agree on the sign. They span 0.28 eV, or 13% of r²SCAN+rVV10's value.", "log10_of_the_desorption_rate_per_s": {"about": "Only an estimate, which takes the binding energy for the barrier. Its prefactor of 1e16 per second is assumed, and could be off by two or three powers of ten. Each 0.1 eV of error in the energy is about another, and r²SCAN+rVV10 mostly binds too strongly, so the true rate is probably higher, and may lie outside the range. A reaction may come first.", "150 °C": {"r²SCAN+rVV10": -10, "range_over_the_functionals": [-11, -7]}, "300 °C": {"r²SCAN+rVV10": -3, "range_over_the_functionals": [-4, -1]}}, "in_r²SCAN+rVV10": {"geometry": {"about": "A bond here is a distance within 0.4 Å of the sum of two covalent radii, or 0.3 Å with H.", "binding": "Its N is bonded to 1 Al of the surface.", "bonds_to_the_surface": {"adsorbate N (which had bonds to 2 C and 1 H) to surface Al (which had bonds to 3 O)": {"ang": [1.96], "bond_index_ICOBI": [0.42]}}, "height_of_its_lowest_N_over_the_outermost_Al_and_O_ang": 2.37, "its_most_changed_bonds_free_and_adsorbed_ang": {"C–N": [[1.452, 1.481], [1.452, 1.48]], "C–H": [[1.103, 1.092], [1.103, 1.092], [1.092, 1.09], [1.092, 1.09]]}, "angles_free_and_adsorbed_deg": {"at its bonded N": [[109.4, 109.4, 112.1], [108.7, 108.7, 112.2]]}, "largest_move_in_the_slab_but_for_H_ang": {"Al": 0.31}, "shortest_distance_to_its_periodic_images_ang": 8.47}, "parts_of_the_energy_eV": {"straining_the_slab": 0.31, "straining_the_adsorbate": 0.05, "joining_the_two_in_those_shapes": -2.56}, "rVV10's_term_within_the_whole_eV": -0.26, "bader_charges_e": {"net_on_the_adsorbate's_atoms": 0.03, "at_its_closest_bonds_before_and_after": {"adsorbate N (which had bonds to 2 C and 1 H)": [-1.03, -1.22], "surface Al (which had bonds to 3 O)": [2.55, 2.57]}}, "dipole_of_the_free_adsorbate_debye": 0.97, "shift_of_the_vacuum_level_on_adsorption_eV": -0.73, "other_relaxed_structures": [{"binding": "Its N is bonded to 1 Al of the surface.", "closest_bonds": ["adsorbate N (which had bonds to 2 C and 1 H) to surface Al (which had bonds to 3 O), 1.98 Å"], "energy_from_the_same_zero_eV": -2.14}], "structure": {"about": "In Å, from the slab's nearest atom, with z along the outward normal.", "cell_ang": [[12.576, 0.0, 0.0], [-6.288, 10.891, 0.0], [0.0, 0.0, 28.0]], "adsorbate": ["C -1.33 0.43 2.47", "N -0.01 0.01 1.96", "C 1.09 0.86 2.48", "H -2.10 -0.22 2.05", "H -1.36 0.40 3.56", "H -1.52 1.44 2.12", "H 0.16 -0.95 2.25", "H 2.04 0.49 2.11", "H 1.08 0.88 3.57", "H 0.94 1.87 2.09"], "nearest_atoms_of_the_slab": ["Al 0.00 0.00 0.00", "O -1.28 -1.05 -0.47", "O 1.55 -0.58 -0.47", "O -0.27 1.63 -0.46", "O 2.29 2.04 -0.43", "O -2.91 0.97 -0.43", "O -3.86 -1.45 -0.44", "O 0.68 4.07 -0.44", "O 4.20 0.11 -0.44", "O 0.62 -3.00 -0.43", "O -2.19 3.59 -0.44", "Al 2.67 0.52 -1.31", "Al -1.78 2.06 -1.31", "Al -2.67 -0.51 -1.59", "Al 0.89 2.57 -1.59", "Al 3.59 3.12 -0.38", "Al -4.49 1.56 -0.38"]}}, "orbital_levels_from_the_vacuum_eV": {"about": "A thin slab's edges differ from a thick crystal's, and may be those of either face. An empty level within 1.2 eV of the vacuum is left out.", "r²SCAN+rVV10": {"clean_slab_over_the_whole_zone": {"highest_filled": -6.63, "lowest_empty": -1.29}, "free_adsorbate": {"highest_filled": -5.28}, "with_the_adsorbate_on_the_mesh": {"highest_filled": -5.86, "shares_of_those_on_the_adsorbate": [0.0]}}, "HSE06": {"clean_slab_over_the_whole_zone": {"highest_filled": -7.37}, "free_adsorbate": {"highest_filled": -6.07}, "with_the_adsorbate_on_the_mesh": {"highest_filled": -6.61, "shares_of_those_on_the_adsorbate": [0.0]}}}, "runs_below": "They are those on the slab with its adsorbate, and any that ran out of memory. The references' had like inputs, and are left out with their warnings. The first steps were stopped after six on purpose, which the DFT code can call a failure.", "run_times": ["search for poses with the learned potential PET-MAD-S 1.6.0 and D3 (150 atoms): 1,938 s on 16 vCPUs (AMD EPYC).", "r²SCAN+rVV10 first steps from several poses in the DFT code, 2 runs (150 atoms): 178 to 388 s each on 8 vCPUs (AMD EPYC).", "r²SCAN+rVV10 relaxation, 2 runs (150 atoms): 91 to 185 s each on 8 vCPUs (AMD EPYC).", "r²SCAN+rVV10 single point, 2 runs (150 atoms): 151 to 295 s each on 8 vCPUs (AMD EPYC).", "rev-vdW-DF2 and RPBE single points (150 atoms): 35 s on 8 vCPUs (AMD EPYC).", "HSE06 single point (150 atoms): 14 s on one H200.", "ωB97M-V single point (150 atoms): 27 s on one H200."]}